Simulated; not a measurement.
{"formula": "Tm3B5O12", "space_group": "Pmna", "property": "point defect", "of": {"defect": "N on O's site", "site": ["O", "4g", 0.25, 0.3402, 0.25]}, "method": {"name": "HSE06 supercell at one k-point, with the atoms held where r²SCAN left them after a search in PBEsol, and corrected for its size", "program": "VASP 6.6.1, with our DFT code for the band gap and the permittivities, and pydefect 0.10.1 for the correction", "known_error": "Only two deep acceptors' levels were checked, which were 0.06 and 0.13 eV deeper than measured."}, "notes": ["Only the nearest neighbours are listed, so longer bonds may be left out.", "The remaining notes are on the crystal's structure and ground state.", "The measured crystal that matches it was made under high pressure, and may be only metastable at normal pressure.", "Tm is calculated as trivalent, with its 4f electrons held in the core, so their moment and levels are left out. Its PAW file is pslibrary's, regenerated with an added f projector that was set by agreement with VASP.", "The gap in r²SCAN is usually too narrow, but the 4f levels that are left out, above all Pr's and Tb's, can really lie inside a wide gap, and make the real one narrower still."], "caution": "Some of these results are doubtful; see the notes after them.", "values": {"host_band_gap_eV": 7.17, "stable_charges": [0, -1], "further_charges_may_be_stable": true, "transition_levels": [{"charges": "0/-1", "above_valence_band_eV": 1.95, "below_conduction_band_eV": 5.22}]}, "structure": {"cell": {"a": 12.738, "b": 4.569, "c": 12.42}, "sites": [["Tm", "4e", 0.1323, 0, 0], ["Tm", "8i", 0.1354, -0.0019, 0.3065], ["B", "4f", 0.3384, 0.5, 0], ["B", "4h", 0, 0.4567, 0.6263], ["B", "4h", 0, 0.4626, 0.8506], ["B", "8i", 0.2019, 0.4678, 0.1509], ["O", "4g", 0.25, 0.3402, 0.25], ["O", "4h", 0, 0.2417, 0.9301], ["O", "4h", 0, 0.2399, 0.3602], ["O", "4h", 0, 0.3034, 0.7386], ["O", "8i", 0.095, 0.3392, 0.1452], ["O", "8i", 0.0959, 0.3346, 0.5743], ["O", "8i", 0.2042, 0.2212, 0.8483], ["O", "8i", 0.2332, 0.3085, 0.4356]], "relaxed_in": "r²SCAN", "starting_structure": "a measured one from the Crystallography Open Database"}, "ground_state": {"method": "r²SCAN", "program": "our DFT code", "energy_above_hull_meV_per_atom": 5, "magnetic_order_without_4f_moments": "none"}, "notes_on_the_results": {"notes": ["Charges from +1 to −1 were calculated, in a supercell of 160 atoms whose images lie 9.1 Å apart. There, at one mean-value k-point, away from Γ, VASP relaxed eight defect structures with PBEsol, and then, with r²SCAN, the best at each charge that the defect held. A relaxation stops, often at its first step in the second functional, once it is predicted to gain under 4 meV more in the first or 8 meV in the second, and that gain is counted. One that runs out of steps may have up to 50 meV left. The size correction (after Kumagai and Oba) uses a static permittivity of 9.5 to 9.9 by axis. Of three sites it is on the one that is lowest at a charge of −1, by 0.11 and 1.51 eV in PBEsol. Its other charges were started only there, and on another site its levels may differ. Of the eight sites that O has, only three were calculated.", "VASP then ran HSE06 on three of the defect's structures and on the perfect cell, with the atoms held. Those are the states that were stable in r²SCAN or might become so, and the hybrid hasn't tested any other charge. The valence-band top is the perfect cell's highest level, moved by r²SCAN's step from its k-point to the true top, and the gap of 7.2 eV is HSE06's by our DFT code. The 4f electrons of Tm are held in the core, so any band edge, level or trapping that they would bring is left out.", "The study in r²SCAN has these doubts. At a charge of +1, but for the move of the valence-band top to HSE06's, holes are bound hardly more deeply than in the perfect crystal, if at all, and may lie on the host. So that charge isn't counted. Whether a charge more positive than 0 is stable isn't known, since that turns on an energy that this method can't give. The hybrid ran only on its structures, so a level beside a charge of +1 isn't settled here either.", "As the Fermi level rises through the gap, the defect's charge goes from 0 to −1. (0/−1) lies 1.95 eV above the valence-band top and 5.22 eV below the conduction-band bottom. No positive state was found to be stable in the gap (though the crossing (+1/0) lies only 0.35 eV inside the valence band).", "Counting from the valence-band top, the study from r²SCAN's energies, in the same gap, has (+1/0) at 0.31 eV; (0/−1) at 2.04 eV. Not all of that study's levels are settled.", "At a charge of −1, it has 2 B at 1.44 Å and 2 Tm at 2.21 Å, where O had 2 B at 1.49 Å and 2 Tm at 2.25 Å. At a charge of 0, with one unpaired electron and 59% of the atoms' spin on one N, it has 2 B at 1.49 Å and 2 Tm at 2.30 Å, where O had 2 B at 1.49 Å and 2 Tm at 2.25 Å.", "At a charge of +1, HSE06 leaves a force of 1.1 eV/Å, net of any in the perfect cell, on an atom of a localised state that misses being stable by 0.35 eV, so that state might gain up to some tenths of an eV by relaxing.", "HSE06 often makes so wide a gap too narrow, by a few tenths of an eV or, in the widest, by over 2 eV, so levels may lie further from one edge or both than is given, and one just inside the true gap may be missed."]}, "run_times": {"this_property": ["Our DFT code, r²SCAN single point (80 atoms, 12 k-points): 53 s on 16 vCPUs (Intel Xeon).", "Our DFT code, HSE06 single point with band energies (80 atoms, 8 k-points, bands at 2 k-points): 10 min on 32 vCPUs (Intel Xeon).", "Our DFT code, r²SCAN single point with band energies (80 atoms, 32 k-points, bands at 4 k-points): 40 s on 16 vCPUs (Intel Xeon).", "Our DFT code, r²SCAN DFPT Γ-point phonons, permittivity and Born charges with their ground state (80 atoms, 12 k-points): 76 min on 16 vCPUs (Intel Xeon).", "pydefect, finite-size charge corrections, 10 runs: 3 to 4 s each on 4 vCPUs (AMD EPYC), summing to 34 s.", "Its runs, timed or not, include those on the perfect crystal, and the semilocal search for the defect's structures."]}}